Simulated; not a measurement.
{"formula": "La4SnAs2", "space_group": "I-42d", "property": "relaxed structure and formation energy", "method": {"name": "r²SCAN+rVV10", "program": "dft", "known_error": "On compounds with a large volume per atom in our tests, it missed measured formation enthalpies by 0.06 eV per atom and volumes by 1.7% on average. Its competing phases and elements may have used any of our builds. Put on one zero, their energies agreed within 0.13 meV per atom in nine of ten, but about one magnetic run in fifty ended in another state."}, "notes": ["A learned potential took the relaxation's first steps, and DFT finished it. No distortion of lower symmetry was looked for, except any that an order of spins or orbitals brings, so the crystal may be unstable against one.", "The values with spin–orbit coupling rest on a further run, with no atom moved and the spins started along c. All the others leave it out.", "The hull is built from a list of measured and predicted phases of these elements, in the same method. Most of those were relaxed by a learned potential and then loosely by DFT, which in a few left the potential's cell as it was.", "The states at the Fermi level are averaged over about 0.1 eV.", "Our list of phases has no other structure of this formula, so none was compared."], "caution": "Some of these results are doubtful; see the notes after them.", "values": {"formation_energy_eV_per_atom": -1.324, "energy_above_hull_meV_per_atom": 50, "cohesive_energy_eV_per_atom": 5.11, "band_gap_eV": 0.0, "states_at_fermi_level_per_eV_per_atom": 0.9, "unenhanced_sommerfeld_coefficient_mJ_per_K2_per_mol_of_atoms": 2.12, "density_g_per_cm3": 6.58, "volume_Å3_per_atom": 29.72, "magnetic_order": "ferromagnetic", "kind_of_order_is_decided_in_this_method": false, "net_moment_μB_per_formula_unit": 0.56, "formation_energy_with_spin_orbit_eV_per_atom": -1.326, "band_gap_with_spin_orbit_eV": 0.0, "states_at_fermi_level_with_spin_orbit_per_eV_per_atom": 0.89, "dimensions_of_bonding": 3, "is_polar": false, "nearest_neighbours_Å": {"La–As": 3.03, "La–Sn": 3.21}, "neighbours": {"La": "4 As (2 at 3.03 to 3.05 and 2 at 3.44 to 3.45 Å), 2 Sn at 3.21 and 3.41 Å and 3 La (1 at 3.48, 1 at 3.71 and 1 at 3.82 Å)", "Sn": "8 La (4 at 3.21 and 4 at 3.41 Å)", "As": "8 La (4 at 3.03 to 3.05 and 4 at 3.44 to 3.45 Å)"}, "lowest_mixture_of_other_formulas": [{"formula": "LaAs", "space_group": "Fm-3m", "share_of_atoms": 0.571, "formation_energy_eV_per_atom": -1.834, "structure_is_from": "the Materials Project"}, {"formula": "La2Sn", "space_group": "Pnma", "share_of_atoms": 0.429, "formation_energy_eV_per_atom": -0.76, "structure_is_from": "Alexandria"}], "energy_above_that_mixture_meV_per_atom": 50}, "structure": {"cell": {"a": 9.456, "c": 9.307}, "sites": [["La", "16e", 0.0629, 0.1727, 0.3148], ["Sn", "4a", 0, 0, 0], ["As", "8d", 0.3665, 0.25, 0.125]], "relaxed_in": "r²SCAN+rVV10", "before_relaxation": {"source": "a guess, made by putting other elements into another crystal's structure, and relaxing or resizing it with learned potentials", "space_group": "I-42d", "cell": {"a": 9.437, "c": 9.402}, "sites": [["La", "16e", 0.0647, 0.1769, 0.3156], ["Sn", "4a", 0, 0, 0], ["As", "8d", 0.3732, 0.25, 0.125]]}}, "notes_on_the_results": {"notes": ["Through its 4 As, La shares a face with 1 La, edges with 5 La, and corners with 15 La (La–As–La 67 to 166°). That count leaves out Sn.", "The formation energy is relative to double hcp La, grey Sn and grey As.", "The relaxed crystal is itself among the listed phases, one built by analogy with a form of La₄SnSb₂.", "The magnetic order is undecided, since a rougher run with opposed spins, which are slight within the atomic spheres, ended near or below parallel spins and wasn't followed up. DFT often gives a metal weak moments that the real one lacks, so this one's may not be real."]}, "run_times": {"relaxation_and_ground_state": ["The learned potential PET-MAD, first guess at the structure, which DFT may not use (14 atoms): 10 s on 4 vCPUs (Intel Xeon).", "r²SCAN+rVV10 single point, 2 runs (14 atoms): 32 s (5×5×5 k-mesh, light settings) and 40 s (3×3×3 k-mesh, spin-polarised) on 4 vCPUs (Intel Xeon).", "r²SCAN+rVV10 single point, 7 runs (14 atoms, spin-polarised): from 18 s to 81 s (both of those: 5×5×5 k-mesh, light settings) on 16 vCPUs (AMD EPYC), summing to 4.1 min.", "r²SCAN+rVV10 relaxation, 2 runs (14 atoms, 5×5×5 k-mesh, spin-polarised, 5 steps): 58 to 68 s each on 16 vCPUs (AMD EPYC).", "r²SCAN+rVV10 single point with band energies (14 atoms, 6×6×6 k-mesh, bands at 59 k-points, spin-polarised): 93 s on 16 vCPUs (AMD EPYC).", "r²SCAN+rVV10 single point with density of states (14 atoms, 45 k-points, 360-point k-mesh for the density of states, spin-polarised): 37 s on 16 vCPUs (AMD EPYC).", "r²SCAN+rVV10+SOC single point with density of states (14 atoms, 45 k-points, 360-point k-mesh for the density of states): 96 s on 16 vCPUs (AMD EPYC).", "Together these used 2.7 vCPU-hours."]}}